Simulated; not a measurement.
{"material": "Al₀.₃₇₅Ga₀.₆₂₅N/In₀.₃₁₂₅Al₀.₄₃₇₅Ga₀.₂₅N on In₀.₀₆₂₅Ga₀.₉₃₇₅N(0001)", "family": "junctions of wurtzite nitrides and oxides", "design": {"substrate": "In0.0625Ga0.9375N", "face": "0001", "first": "Al0.375Ga0.625N", "second": "In0.3125Al0.4375Ga0.25N"}, "junction": "Al₀.₃₇₅Ga₀.₆₂₅N/In₀.₃₁₂₅Al₀.₄₃₇₅Ga₀.₂₅N on In₀.₀₆₂₅Ga₀.₉₃₇₅N(0001)", "substrate": "In0.0625Ga0.9375N", "face": "0001", "method": "VASP 6.6.1, with our DFT code for larger cells. Each layer is strained to the substrate's lattice and relaxed in r²SCAN+rVV10. Its band edges are HSE06's, plus the shift that spin–orbit coupling gives the valence edge in r²SCAN. A superlattice of the two, relaxed in r²SCAN, lines them up. An alloy's conduction edge is the centre of its lowest unfolded valley. For the second layer, our DFT code then relaxed the small cell and several random ones of 256 atoms in r²SCAN+rVV10, under the same strain, and calculated their levels in HSE06. The random cells' mean edges take the place of the small cell's. They are lined up with that cell by the mean potential at their atoms. The two programs' energies are matched at the small cell's highest filled and lowest empty levels, and our DFT code's unfolded weights are scaled to match VASP's in the small cell. The superlattice, the spin–orbit shift and the structures that are shown are the small cell's.", "check_against_measurements": {"summary": "Against ten measured wurtzite junctions, all with GaN or ZnO as one side, changes in the barrier for holes were worse than predicting none. That comes from ScAlN on GaN, which missed a second-hand value (Jin et al., 2020, as quoted by Lonergan et al., 2026) by 0.79 eV. Our DFT code gives the same barrier within 0.01, and the cause is unchecked. Scandium was left out of these rules after that was seen. The other nine missed by 0.07 on average, where their measured barriers average only 0.11 and none is over 0.25, so they miss the bar too. Of four barriers for electrons, two came out at about half the measured value, and one at over twice it. Larger barriers are unchecked, and the gaps weren't scored.", "properties": {"barrier for electrons": {"bar": "missed, with only four measured junctions against the six needed, which were 0.18 eV off on barriers that average 0.33", "least_change_taken_as_resolved": "0.35 eV"}, "barrier for holes": {"bar": "missed, with an error in a change of 0.25 eV, or 0.09 without one junction with scandium, where predicting no change has 0.17 and the bar is half of that", "least_change_taken_as_resolved": "0.35 eV"}}, "failed": {"barrier for holes, counting one junction with scandium, which was then left out of the family": "an error in a change of 0.25 eV, against a bar of 0.09 and 0.17 for predicting no change"}}, "limits": "The atoms are at rest and the interfaces abrupt. Each layer is taken as coherent and uniform, whether or not it could be grown so. This method's gaps are mostly too small, by up to about 0.3 eV in cubic III–V compounds, 0.5 in cubic II–VI ones and 0.9 in ZnO, so it can close a narrow gap that is really open. On this polar face the layers' polarisation gives them fields. The barriers are the steps at the interfaces, without those. In the second layer, the small cell lines indium up in a chain, which tends to lift and split its top valence levels. That is why the edges are from larger cells. The splitting and the structures that are shown, the superlattice's too, have the chain, and aren't the random alloy's. The random cells' standard errors are only from the scatter between them, and their edges aren't known to have converged with their size. In the second layer, the highest level of some random cells is a tail state with little of Γ's weight, and their band itself lies lower. The alloy of the first layer has only its small cell. An alloy's small cell can split its top valence bands without any strain, which lifts its valence edge. The small cell also mixes the valleys, so the conduction edge can lie 0.3 eV or more above the cell's lowest level, and is then uncertain by about 0.1. The line-up is the mean over two cuts of the alloy's cell, of which the first is shown. The check against measurements was made without the larger cells, so it doesn't test that step.", "definition": "A barrier is the step in energy that a carrier meets in passing from the first layer into the second, as the mean of the superlattice's two interfaces. For electrons it is the second layer's conduction edge less the first's, and for holes the first layer's valence edge less the second's.", "barriers_eV": {"HSE06": {"electrons": -0.803, "holes": -0.14}, "HSE06 with spin–orbit coupling": {"electrons": -0.803, "holes": -0.14}}, "alignment_as_calculated": "of type I, with both carriers in the second layer, though its smaller barrier is near enough to zero for the method's error to change the type", "fields_along_0001_in_the_superlattices_layers_MV_per_cm": [3.4, -2.4], "first_layer": {"material": "Al0.375Ga0.625N", "cell": "one special quasirandom structure of 32 atoms", "unstrained_a_by_Vegards_law_A": 3.152, "mean_strain_in_plane_percent": 1.65, "strain_along_growth_axis_percent": -0.69, "mean_tensile_stress_in_plane_GPa": 7.5, "mean_bond_lengths_A": {"Al–N": 1.912, "Ga–N": 1.961}, "band_gap_eV": {"HSE06": 3.763, "HSE06 with spin–orbit coupling": 3.764}, "HSE06_valleys_above_conduction_edge_eV": {"Γ": [0.0], "U": [1.82, 1.82, 1.82], "M": [2.45, 2.45, 2.45], "K": [2.58]}, "r2SCAN_splitting_of_top_two_valence_bands_by_strain_and_the_cells_low_symmetry_eV": 0.163, "structure_before_relaxing": {"cell_A": [[6.408, 0.0, 0.0], [-3.204, 5.549, 0.0], [0.0, 0.0, 10.104]], "symbols": ["Al", "N", "Ga", "N", "Ga", "N", "Al", "N", "Ga", "N", "Al", "N", "Ga", "N", "Ga", "N", "Ga", "N", "Ga", "N", "Ga", "N", "Al", "N", "Ga", "N", "Ga", "N", "Al", "N", "Al", "N"], "positions_A": [[0.0, 1.85, 1.263], [0.0, 1.85, 3.158], [1.602, 0.925, 3.789], [1.602, 0.925, 0.632], [0.0, 1.85, 6.315], [0.0, 1.85, 8.21], [1.602, 0.925, 8.841], [1.602, 0.925, 5.684], [-1.602, 4.625, 1.263], [-1.602, 4.625, 3.158], [0.0, 3.7, 3.789], [0.0, 3.7, 0.632], [-1.602, 4.625, 6.315], [-1.602, 4.625, 8.21], [0.0, 3.7, 8.841], [0.0, 3.7, 5.684], [3.204, 1.85, 1.263], [3.204, 1.85, 3.158], [4.806, 0.925, 3.789], [4.806, 0.925, 0.632], [3.204, 1.85, 6.315], [3.204, 1.85, 8.21], [4.806, 0.925, 8.841], [4.806, 0.925, 5.684], [1.602, 4.625, 1.263], [1.602, 4.625, 3.158], [3.204, 3.7, 3.789], [3.204, 3.7, 0.632], [1.602, 4.625, 6.315], [1.602, 4.625, 8.21], [3.204, 3.7, 8.841], [3.204, 3.7, 5.684]]}, "structure_after_relaxing": {"cell_A": [[6.408, 0.0, 0.0], [-3.204, 5.549, 0.0], [0.0, 0.0, 10.134]], "symbols": ["Al", "N", "Ga", "N", "Ga", "N", "Al", "N", "Ga", "N", "Al", "N", "Ga", "N", "Ga", "N", "Ga", "N", "Ga", "N", "Ga", "N", "Al", "N", "Ga", "N", "Ga", "N", "Al", "N", "Al", "N"], "positions_A": [[-0.002, 1.847, 1.238], [-0.004, 1.89, 3.146], [1.597, 0.929, 3.771], [1.563, 0.944, 0.623], [-0.001, 1.853, 6.329], [0.001, 1.81, 8.282], [1.599, 0.926, 8.858], [1.603, 0.928, 5.72], [-1.606, 4.625, 1.24], [-1.57, 4.602, 3.201], [0.002, 3.694, 3.781], [0.002, 3.66, 0.664], [-1.596, 4.623, 6.327], [-1.632, 4.646, 8.287], [0.005, 3.699, 8.851], [0.037, 3.717, 5.692], [3.206, 1.851, 1.215], [3.207, 1.852, 3.169], [4.81, 0.926, 3.783], [4.845, 0.941, 0.614], [3.205, 1.848, 6.348], [3.204, 1.846, 8.317], [4.81, 0.92, 8.847], [4.806, 0.886, 5.742], [1.604, 4.627, 1.241], [1.568, 4.605, 3.196], [3.201, 3.7, 3.793], [3.201, 3.706, 0.592], [1.598, 4.623, 6.327], [1.633, 4.646, 8.232], [3.199, 3.704, 8.834], [3.169, 3.716, 5.752]]}}, "second_layer": {"material": "In0.3125Al0.4375Ga0.25N", "cell": "one special quasirandom structure of 32 atoms, and 6 random cells of 256 for its edges", "unstrained_a_by_Vegards_law_A": 3.26, "mean_strain_in_plane_percent": -1.72, "strain_along_growth_axis_percent": 1.28, "mean_tensile_stress_in_plane_GPa": -6.6, "mean_bond_lengths_A": {"Al–N": 1.904, "Ga–N": 1.954, "In–N": 2.101}, "band_gap_eV": {"HSE06": 2.82, "HSE06 with spin–orbit coupling": 2.821}, "standard_errors_of_the_random_cells_mean_eV": {"valence_edge": 0.016, "conduction_edge": 0.004, "gap": 0.019}, "small_cells_HSE06_valleys_above_its_own_conduction_edge_eV": {"Γ": [0.0], "U": [2.15, 2.23, 2.19], "K": [2.84], "M": [3.13, 3.15, 3.19]}, "small_cells_r2SCAN_splitting_of_top_two_valence_bands_by_strain_and_its_low_symmetry_eV": 0.104, "small_cells_own_highest_level_above_the_valence_edge_eV": 0.111, "structure_before_relaxing": {"cell_A": [[6.408, 0.0, 0.0], [-3.204, 5.549, 0.0], [0.0, 0.0, 10.62]], "symbols": ["In", "N", "Al", "N", "Ga", "N", "Al", "N", "Al", "N", "In", "N", "Ga", "N", "Al", "N", "Ga", "N", "Al", "N", "In", "N", "In", "N", "Al", "N", "Ga", "N", "In", "N", "Al", "N"], "positions_A": [[0.0, 1.85, 1.327], [0.0, 1.85, 3.319], [1.602, 0.925, 3.982], [1.602, 0.925, 0.664], [0.0, 1.85, 6.637], [0.0, 1.85, 8.629], [1.602, 0.925, 9.292], [1.602, 0.925, 5.974], [-1.602, 4.625, 1.327], [-1.602, 4.625, 3.319], [0.0, 3.7, 3.982], [0.0, 3.7, 0.664], [-1.602, 4.625, 6.637], [-1.602, 4.625, 8.629], [0.0, 3.7, 9.292], [0.0, 3.7, 5.974], [3.204, 1.85, 1.327], [3.204, 1.85, 3.319], [4.806, 0.925, 3.982], [4.806, 0.925, 0.664], [3.204, 1.85, 6.637], [3.204, 1.85, 8.629], [4.806, 0.925, 9.292], [4.806, 0.925, 5.974], [1.602, 4.625, 1.327], [1.602, 4.625, 3.319], [3.204, 3.7, 3.982], [3.204, 3.7, 0.664], [1.602, 4.625, 6.637], [1.602, 4.625, 8.629], [3.204, 3.7, 9.292], [3.204, 3.7, 5.974]]}, "structure_after_relaxing": {"cell_A": [[6.408, 0.0, 0.0], [-3.204, 5.549, 0.0], [0.0, 0.0, 10.645]], "symbols": ["In", "N", "Al", "N", "Ga", "N", "Al", "N", "Al", "N", "In", "N", "Ga", "N", "Al", "N", "Ga", "N", "Al", "N", "In", "N", "In", "N", "Al", "N", "Ga", "N", "In", "N", "Al", "N"], "positions_A": [[0.042, 1.86, 1.361], [0.012, 1.72, 3.455], [1.582, 0.888, 3.978], [1.696, 0.837, 0.551], [0.014, 1.816, 6.64], [0.127, 1.913, 8.643], [1.607, 0.926, 9.314], [1.521, 0.836, 5.887], [-1.601, 4.644, 1.253], [-1.683, 4.737, 3.147], [-0.037, 3.735, 4.019], [-0.006, 3.837, 0.601], [-1.628, 4.627, 6.709], [-1.626, 4.622, 8.723], [-0.003, 3.703, 9.324], [-0.097, 3.652, 6.126], [3.17, 1.84, 1.371], [3.18, 1.801, 3.369], [4.817, 0.904, 3.934], [4.707, 0.847, 0.834], [3.2, 1.859, 6.625], [3.073, 1.946, 8.754], [4.803, 0.946, 9.389], [4.903, 0.96, 5.826], [1.594, 4.615, 1.319], [1.671, 4.695, 3.219], [3.222, 3.73, 3.875], [3.203, 3.73, 0.686], [1.652, 4.616, 6.705], [1.617, 4.48, 8.814], [3.2, 3.698, 9.409], [3.33, 3.768, 5.808]]}}, "superlattice_before_relaxing": {"cell_A": [[6.408, 0.0, 0.0], [-3.204, 5.549, 0.0], [0.0, 0.0, 31.168]], "symbols": ["Al", "N", "Ga", "N", "Ga", "N", "Al", "N", "Ga", "N", "Al", "N", "Ga", "N", "Ga", "N", "Ga", "N", "Ga", "N", "Ga", "N", "Al", "N", "Ga", "N", "Ga", "N", "Al", "N", "Al", "N", "Al", "N", "Ga", "N", "Ga", "N", "Al", "N", "Ga", "N", "Ga", "N", "Ga", "N", "Ga", "N", "In", "N", "Al", "N", "Ga", "N", "Al", "N", "Al", "N", "In", "N", "Ga", "N", "Al", "N", "Ga", "N", "Al", "N", "In", "N", "In", "N", "Al", "N", "Ga", "N", "In", "N", "Al", "N", "In", "N", "Al", "N", "Al", "N", "In", "N", "Ga", "N", "Al", "N", "Al", "N", "Ga", "N"], "positions_A": [[-0.002, 1.847, 1.238], [-0.004, 1.89, 3.146], [1.597, 0.929, 3.771], [1.563, 0.944, 0.623], [-0.001, 1.853, 6.329], [0.001, 1.81, 8.282], [1.599, 0.926, 8.858], [1.603, 0.928, 5.72], [-1.606, 4.625, 1.24], [-1.57, 4.602, 3.201], [0.002, 3.694, 3.781], [0.002, 3.66, 0.664], [-1.596, 4.623, 6.327], [-1.632, 4.646, 8.287], [0.005, 3.699, 8.851], [0.037, 3.717, 5.692], [3.206, 1.851, 1.215], [3.207, 1.852, 3.169], [4.81, 0.926, 3.783], [4.845, 0.941, 0.614], [3.205, 1.848, 6.348], [3.204, 1.846, 8.317], [4.81, 0.92, 8.847], [4.806, 0.886, 5.742], [1.604, 4.627, 1.241], [1.568, 4.605, 3.196], [3.201, 3.7, 3.793], [3.201, 3.706, 0.592], [1.598, 4.623, 6.327], [1.633, 4.646, 8.232], [3.199, 3.704, 8.834], [3.169, 3.716, 5.752], [-0.002, 1.847, 11.372], [-0.004, 1.89, 13.28], [1.597, 0.929, 13.905], [1.563, 0.944, 10.757], [-1.606, 4.625, 11.374], [-1.57, 4.602, 13.335], [0.002, 3.694, 13.915], [0.002, 3.66, 10.798], [3.206, 1.851, 11.349], [3.207, 1.852, 13.303], [4.81, 0.926, 13.917], [4.845, 0.941, 10.748], [1.604, 4.627, 11.376], [1.568, 4.605, 13.33], [3.201, 3.7, 13.928], [3.201, 3.706, 10.727], [0.042, 1.86, 16.562], [0.012, 1.72, 18.657], [1.582, 0.888, 19.179], [1.696, 0.837, 15.752], [0.014, 1.816, 21.842], [0.127, 1.913, 23.845], [1.607, 0.926, 24.515], [1.521, 0.836, 21.089], [-1.601, 4.644, 16.454], [-1.683, 4.737, 18.348], [-0.037, 3.735, 19.22], [-0.006, 3.837, 15.802], [-1.628, 4.627, 21.911], [-1.626, 4.622, 23.924], [-0.003, 3.703, 24.525], [-0.097, 3.652, 21.327], [3.17, 1.84, 16.573], [3.18, 1.801, 18.57], [4.817, 0.904, 19.135], [4.707, 0.847, 16.035], [3.2, 1.859, 21.826], [3.073, 1.946, 23.955], [4.803, 0.946, 24.59], [4.903, 0.96, 21.028], [1.594, 4.615, 16.52], [1.671, 4.695, 18.421], [3.222, 3.73, 19.076], [3.203, 3.73, 15.888], [1.652, 4.616, 21.906], [1.617, 4.48, 24.016], [3.2, 3.698, 24.61], [3.33, 3.768, 21.01], [0.042, 1.86, 27.206], [0.012, 1.72, 29.301], [1.582, 0.888, 29.823], [1.696, 0.837, 26.396], [-1.601, 4.644, 27.099], [-1.683, 4.737, 28.992], [-0.037, 3.735, 29.865], [-0.006, 3.837, 26.447], [3.17, 1.84, 27.217], [3.18, 1.801, 29.215], [4.817, 0.904, 29.78], [4.707, 0.847, 26.68], [1.594, 4.615, 27.165], [1.671, 4.695, 29.065], [3.222, 3.73, 29.721], [3.203, 3.73, 26.532]]}, "superlattice_after_relaxing": {"cell_A": [[6.408, 0.0, 0.0], [-3.204, 5.549, 0.0], [0.0, 0.0, 31.168]], "symbols": ["Al", "N", "Ga", "N", "Ga", "N", "Al", "N", "Ga", "N", "Al", "N", "Ga", "N", "Ga", "N", "Ga", "N", "Ga", "N", "Ga", "N", "Al", "N", "Ga", "N", "Ga", "N", "Al", "N", "Al", "N", "Al", "N", "Ga", "N", "Ga", "N", "Al", "N", "Ga", "N", "Ga", "N", "Ga", "N", "Ga", "N", "In", "N", "Al", "N", "Ga", "N", "Al", "N", "Al", "N", "In", "N", "Ga", "N", "Al", "N", "Ga", "N", "Al", "N", "In", "N", "In", "N", "Al", "N", "Ga", "N", "In", "N", "Al", "N", "In", "N", "Al", "N", "Al", "N", "In", "N", "Ga", "N", "Al", "N", "Al", "N", "Ga", "N"], "positions_A": [[-0.013, 1.801, 1.212], [-0.01, 1.851, 3.124], [1.592, 0.91, 3.772], [1.564, 0.902, 0.565], [-0.003, 1.84, 6.329], [0.0, 1.805, 8.28], [1.597, 0.921, 8.868], [1.603, 0.915, 5.717], [-1.624, 4.607, 1.26], [-1.584, 4.583, 3.208], [-0.002, 3.666, 3.759], [-0.012, 3.638, 0.764], [-1.595, 4.608, 6.325], [-1.63, 4.642, 8.284], [0.005, 3.693, 8.86], [0.035, 3.699, 5.676], [3.198, 1.821, 1.178], [3.201, 1.83, 3.139], [4.803, 0.905, 3.781], [4.824, 0.905, 0.544], [3.203, 1.832, 6.358], [3.204, 1.84, 8.321], [4.812, 0.915, 8.858], [4.801, 0.873, 5.736], [1.607, 4.61, 1.243], [1.572, 4.586, 3.191], [3.194, 3.674, 3.799], [3.199, 3.686, 0.554], [1.593, 4.609, 6.326], [1.631, 4.641, 8.23], [3.199, 3.702, 8.835], [3.166, 3.698, 5.752], [0.001, 1.854, 11.4], [0.003, 1.909, 13.317], [1.623, 0.937, 13.914], [1.562, 0.949, 10.766], [-1.606, 4.627, 11.384], [-1.571, 4.612, 13.336], [0.006, 3.732, 13.94], [0.005, 3.663, 10.806], [3.208, 1.862, 11.354], [3.211, 1.879, 13.3], [4.796, 0.935, 13.927], [4.851, 0.946, 10.758], [1.611, 4.629, 11.389], [1.581, 4.613, 13.339], [3.208, 3.713, 13.971], [3.203, 3.712, 10.722], [0.014, 1.866, 16.531], [0.018, 1.74, 18.641], [1.594, 0.911, 19.161], [1.711, 0.86, 15.844], [0.022, 1.835, 21.839], [0.129, 1.922, 23.851], [1.605, 0.929, 24.517], [1.525, 0.856, 21.081], [-1.586, 4.66, 16.485], [-1.668, 4.751, 18.371], [-0.01, 3.754, 19.204], [0.011, 3.862, 15.844], [-1.625, 4.642, 21.897], [-1.626, 4.628, 23.924], [-0.006, 3.709, 24.528], [-0.092, 3.667, 21.319], [3.209, 1.85, 16.559], [3.208, 1.818, 18.565], [4.834, 0.934, 19.152], [4.715, 0.859, 15.861], [3.2, 1.875, 21.825], [3.07, 1.951, 23.959], [4.803, 0.954, 24.579], [4.909, 0.977, 21.043], [1.603, 4.657, 16.504], [1.686, 4.744, 18.409], [3.23, 3.752, 19.067], [3.21, 3.749, 15.948], [1.652, 4.63, 21.909], [1.614, 4.486, 24.023], [3.199, 3.704, 24.606], [3.326, 3.783, 21.009], [0.03, 1.851, 27.209], [-0.008, 1.699, 29.314], [1.583, 0.893, 29.82], [1.687, 0.833, 26.406], [-1.613, 4.64, 27.11], [-1.706, 4.725, 29.019], [-0.027, 3.727, 29.824], [-0.016, 3.834, 26.46], [3.166, 1.84, 27.206], [3.174, 1.794, 29.204], [4.792, 0.887, 29.787], [4.699, 0.845, 26.671], [1.592, 4.615, 27.153], [1.674, 4.691, 29.052], [3.194, 3.707, 29.745], [3.199, 3.729, 26.531]]}, "run_times": ["r²SCAN+rVV10 relaxation of the 32-atom cell in our DFT code (32 atoms): 21 s on 16 vCPUs (Intel Xeon).", "HSE06 levels of the 32-atom cell in our DFT code (32 atoms): 29 s on 16 vCPUs (AMD EPYC).", "r²SCAN+rVV10 relaxation of a random cell of 256 atoms in our DFT code, 6 runs (256 atoms): 222 to 462 s each on 32 vCPUs (Intel Xeon).", "HSE06 levels of a random cell of 256 atoms in our DFT code, 6 runs (256 atoms): 214 to 485 s each on 32 vCPUs (Intel Xeon)."]}